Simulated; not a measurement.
{"formula": "Tl2Mg(CO3)2", "space_group": "R-3", "property": "spin–orbit splittings at the band edges", "method": {"name": "r²SCAN with spin–orbit coupling", "program": "dft", "known_error": "In our tests on 11 semiconductors with no atom heavier than tellurium, r²SCAN's split-off energies were typically 5% under the measured ones (in Carrier and Wei, arXiv:cond-mat/0403409), while its gaps are usually too narrow, and its spin splittings have had only one test against measurement (Sakano et al., arXiv:1205.3005)."}, "notes": ["The bands, and so the gap, were made self-consistent with spin–orbit coupling, with no atom moved.", "The crystal has an inversion, which with time reversal keeps every level twofold, so no band's spins are split.", "Coordinates of k are in the reciprocal axes of the conventional cell.", "The remaining notes are on the crystal's structure and ground state.", "The gap in r²SCAN+rVV10 is typically 20 to 30% too narrow, by our tests.", "With spin–orbit coupling a gap in r²SCAN+rVV10 is usually too narrow, so it needn't be nearer the real one than the gap without."], "structure": {"cell": {"a": 4.961, "c": 22.109}, "sites": [["Tl", "6c", 0, 0, 0.2152], ["Mg", "3a", 0, 0, 0], ["C", "6c", 0, 0, 0.3865], ["O", "18f", 0.047, 0.4488, 0.2789]], "relaxed_in": "r²SCAN+rVV10", "starting_structure": "a calculated one, made by putting other elements into a structure from the Materials Project or the Crystallography Open Database and relaxing it with the learned potential PET-OMat"}, "values": {"r²SCAN_gap_without_the_coupling_eV": 2.96, "r²SCAN_gap_with_the_coupling_eV": 2.83, "valence_top_at": "zone-boundary point k = (0, 0, 1.5)", "conduction_bottom_at": "near k = (0.66, −0.33, 0.52)", "valence_spin_splitting_meV": 0, "valence_spin_splitting_coefficient_α_eV_Å": 0, "conduction_spin_splitting_meV": 0, "conduction_spin_splitting_coefficient_α_eV_Å": 0}, "ground_state": {"method": "r²SCAN+rVV10", "program": "dft", "energy_above_hull_meV_per_atom": 4, "magnetic_order": "none"}, "notes_on_the_results": {"notes": ["Without the coupling, neither edge is a threefold level that lies clear of the other bands, so no split-off energy is given."]}, "run_times": {"this_property": ["r²SCAN single point, 2 runs (11 atoms): 4 s (64 k-points) and 12 s (256 k-points) on 4 vCPUs (AMD EPYC).", "r²SCAN single point with band energies, 3 runs (11 atoms, 64 k-points): from 5 s (bands at 38 k-points) to 10 s (bands at 79 k-points) on 4 vCPUs (AMD EPYC), summing to 23 s.", "r²SCAN+SOC single point with band energies (11 atoms, 64 k-points, with a search for the band edges over many further k-points): 6 s on 16 vCPUs (AMD EPYC).", "Together these used 4.2 vCPU-minutes."]}}